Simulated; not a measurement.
{"formula": "Ir5AuZn6", "space_group": "Immm", "property": "Mössbauer parameters", "of": {"nucleus": "193Ir"}, "method": {"name": "r²SCAN", "program": "dft", "known_error": "These runs use's own PAW data, which differ from the ground state's."}, "notes": ["Spin–orbit coupling is left out, which can move the gradients at and beside Ir and Au. In our tests it moved some heavy elements' by next to nothing, and Bi's in Bi₂Se₃ by over half."], "caution": "Some of these results are doubtful; see the notes after them.", "structure": {"cell": {"a": 4.255, "b": 6.088, "c": 12.763}, "sites": [["Ir", "2a", 0, 0, 0], ["Ir", "4i", 0, 0, 0.3371], ["Ir", "4j", 0.5, 0, 0.1673], ["Au", "2d", 0.5, 0, 0.5], ["Zn", "4h", 0, 0.2605, 0.5], ["Zn", "8l", 0, 0.2445, 0.17]], "relaxed_in": "r²SCAN", "starting_structure": "a calculated one from the Alexandria database"}, "values": {"sites": {"Ir1": {"isomer_shift_mm_per_s": -1.25, "quadrupole_splitting_mm_per_s": 1.97, "Vzz_1e21_V_per_m2": 12.8, "asymmetry": 0.05, "Vzz_axis": "along b"}, "Ir2": {"isomer_shift_mm_per_s": -1.32, "quadrupole_splitting_mm_per_s": -0.8, "Vzz_1e21_V_per_m2": -5.16, "asymmetry": 0.04, "Vzz_axis": "along b"}, "Ir3": {"isomer_shift_mm_per_s": -1.25, "quadrupole_splitting_mm_per_s": 0.23}}, "mean_isomer_shift_mm_per_s": -1.28}, "ground_state": {"method": "r²SCAN", "program": "dft", "energy_above_hull_meV_per_atom": 37, "magnetic_order": "none"}, "notes_on_the_results": {"notes": ["The parameters are for atoms at rest. Velocities are for the γ ray of 73 keV. The splitting has the sign of eQVzz, for the ground level's tabulated quadrupole moment Q of +751 mb (Stone, IAEA, INDC(NDS)-0833, 2021). A site's number counts its element's sites in the structure's order.", "At Ir2, a coarser mesh of k-points changes the quadrupole splitting by 0.07 mm/s.", "At Ir3, a coarser mesh of k-points changes the quadrupole splitting by 0.06 mm/s.", "So its gradient, in 10²¹ V/m², isn't given as a value: Vzz = +1.50 along a and η = 0.04.", "By Löwdin's projections in the DFT code, Ir1's d orbitals hold 8.51 electrons, and dxy + dx²−y² − (dxz + dyz)/2 − dz² is −0.08, with z along the axis of Vzz; Ir2's d orbitals hold 8.52 electrons, and dxy + dx²−y² − (dxz + dyz)/2 − dz² is +0.03, with z along the axis of Vzz; Ir3's d orbitals hold 8.47 electrons, and dxy + dx²−y² − (dxz + dyz)/2 − dz² is 0.00, with z along the axis of Vzz. These counts move charge from anions to cations, so they compare only between sites with like neighbours, and to about 0.03 electron. A positive imbalance makes Vzz more positive, but uneven p orbitals, which aren't counted, often outweigh it.", "The isomer shift is against Ir metal, from the density at the nucleus by a straight line that is fitted to the measured shifts of 7 sites. So few sites make the known error itself unsure, and five of them are complex ions, which we calculated in salts of our own choice.", "The remaining notes are on the crystal's structure and ground state.", "Spin–orbit coupling takes the ground state's density of states at the Fermi level from 0.34 to 0.42 per eV per atom."]}, "run_times": {"this_property": ["r²SCAN single point with electric field gradients (12 atoms, 1,125 k-points): 2.9 min on 4 vCPUs (Intel Xeon).", "r²SCAN single point with electric field gradients on a coarser k-mesh as a check (12 atoms, 540 k-points): 56 s on 4 vCPUs (Intel Xeon).", "r²SCAN single point (12 atoms, 540 k-points): 66 s on 4 vCPUs (Intel Xeon).", "Together these used 20 vCPU-minutes."]}}